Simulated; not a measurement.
{"formula": "PSe", "space_group": "C2/m", "property": "electric field gradients and quadrupole couplings", "method": {"name": "r²SCAN+rVV10", "program": "dft", "known_error": "In our tests on 74 crystals, 83 quadrupole couplings of various elements lay typically 10% from the measured ones, and within 25% four times in five, though small ones can be far off."}, "notes": ["The gradients are for atoms at rest. Vzz is the tensor's principal value of largest size.", "The remaining notes are on the crystal's structure and ground state.", "The gap in r²SCAN+rVV10 is typically 20 to 30% too narrow, by our tests."], "caution": "The crystal's structure or ground state is in some doubt; see the notes after the results.", "values": {"sites": {"P": {"Vzz_1e21_V_per_m2": -9.81, "asymmetry": 0.37, "Vzz_axis": "at 37° to its shortest bond (to P)"}, "Se": {"Vzz_1e21_V_per_m2": -47.2, "asymmetry": 0.32}}}, "structure": {"cell": {"a": 10.965, "b": 3.349, "c": 6.811, "beta": 118.79}, "sites": [["P", "4i", 0.0592, 0, 0.1867], ["Se", "4i", 0.2911, 0, 0.7963]], "relaxed_in": "r²SCAN+rVV10", "starting_structure": "a calculated one from the Alexandria database"}, "ground_state": {"method": "r²SCAN+rVV10", "program": "dft", "energy_above_hull_meV_per_atom": 76, "magnetic_order": "none"}, "notes_on_the_results": {"notes": ["By Löwdin's projections, P's p orbital along the axis of Vzz holds 1.26 electrons, and the two across it 0.90 each on average. These counts move charge from anions to cations, so they compare only between sites with like neighbours, and to about 0.03 electron. In our tests such counts followed large changes of a gradient, but not always those of about 10%.", "The remaining notes are on the crystal's structure and ground state.", "The crystal lies 76 meV per atom above another structure of this formula, one from the Materials Project in space group P2_1/c."]}, "run_times": {"this_property": ["r²SCAN+rVV10 single point with electric field gradients (4 atoms, 400 k-points): 10 s on 4 vCPUs (Intel Xeon).", "r²SCAN+rVV10 single point (4 atoms, 400 k-points): 13 s on 4 vCPUs (Intel Xeon).", "Together these used 92 vCPU-seconds."]}}